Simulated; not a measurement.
{"formula": "GdYbSe3", "space_group": "Cmcm", "property": "orbital make-up of the electronic states", "method": {"name": "r²SCAN+rVV10, with Löwdin's projections of the states", "program": "our DFT code", "known_error": "In our tests on 61 crystals, our DFT code and VASP agreed within 0.05 eV on a centre and 1 point on a share nine times in ten, but another choice of orbitals often changes a share by 10 to 60% of itself, and typically moves a centre by 0.1 eV, or by 0.3 for an early metal's d and 0.7 for a metal's p."}, "notes": ["Our DFT code projects the states on free atoms' orbitals, made orthogonal by Löwdin's method, and our own script averages over energy, so counts and shares are approximate.", "A shell's centre is the mean energy of the middle 80% of its filled states, over all its element's atoms, and its marks are the means around their 10% and 90% points. Its count includes its share of the bonds, so a formally empty shell has one too.", "r²SCAN puts Gd's filled 4f states about 3 eV too high, and its empty ones too low.", "Energies are from the Fermi level, and states are counted down to −12 eV, or −17 for Gd 5d, Yb 5d and Se 4p. A shell may have gaps between its marks, so its centre is a mean and needn't be a level. Weight in a distant band can pull a mark far out, and the centre too.", "Densities of states are of both spins, and are converged to about 5%, except beside narrow peaks and in dips. Those at the Fermi level are averaged over about 0.1 eV, so beside a steep edge they take in its tail.", "The rest of the states lies in shells that aren't named, such as most elements' outer s, or in no orbital, as between the atoms. Most metals' empty p shells aren't projected on, so their neighbours' counts and shares take in part of that weight.", "The d shells of Gd and Yb are wide enough to take in part of the neighbours' states, so their weight in the filled states and at the Fermi level can be too high.", "The remaining notes are on the crystal's structure and ground state.", "r²SCAN binds trivalent Yb too weakly, by about 0.6 eV for each Yb atom beyond its usual error, and divalent YbCl₂ by 0.4, in our tests against measurement. It also puts Yb's filled 4f levels too high, which narrows the gap of a compound of divalent Yb or closes it.", "r²SCAN+rVV10 can give a metal moments that are too large, or that the real one lacks, and can choose the wrong order."], "caution": "The crystal's structure or ground state is in some doubt; see the notes after the results.", "values": {"filled_shells": {"Gd 5d": {"electrons_per_atom": 1.8, "centre_eV": null, "lower_mark_eV": null, "upper_mark_eV": -0.9}, "Gd 4f": {"electrons_per_atom": 7.1, "centre_eV": -4.79, "lower_mark_eV": -4.8, "upper_mark_eV": -4.8}, "Yb 5d": {"electrons_per_atom": 1.9, "centre_eV": null, "lower_mark_eV": null, "upper_mark_eV": -1.1}, "Yb 4f": {"electrons_per_atom": 13.4, "centre_eV": -1.38, "lower_mark_eV": -2.1, "upper_mark_eV": -0.7}, "Se 4p": {"electrons_per_atom": 4.6, "centre_eV": -2.05, "lower_mark_eV": -3.6, "upper_mark_eV": -0.6}}, "states_at_the_fermi_level_per_eV_per_atom": 0.36, "mean_states_per_eV_per_atom_in_ranges_from_the_fermi_level": {"−1.5 to 0 eV": 1.66, "−0.3 to 0 eV": 0.53, "0 to 0.3 eV": 0.57, "0 to 1.5 eV": 0.13}, "shares_at_the_fermi_level_percent": {"Yb 4f": 76, "Se 4p": 21, "Yb 5d": 1, "Gd 5d": 1, "the rest": 1}, "states_at_the_fermi_level_per_eV_per_atom_of_its_element": {"Gd 5d": 0.018, "Gd 4f": 0.008, "Yb 5d": 0.023, "Yb 4f": 1.37, "Se 4p": 0.12}}, "structure": {"cell": {"a": 3.961, "b": 13.041, "c": 9.836}, "sites": [["Gd", "4c", 0, 0.2506, 0.25], ["Yb", "4a", 0, 0, 0], ["Se", "4c", 0, 0.9077, 0.25], ["Se", "8f", 0, 0.3537, 0.5692]], "relaxed_in": "r²SCAN+rVV10", "starting_structure": "a guess, made by putting other elements into another crystal's structure, and relaxing or resizing it with learned potentials"}, "ground_state": {"method": "r²SCAN+rVV10", "program": "our DFT code", "energy_above_hull_meV_per_atom": 43, "magnetic_order": "antiferromagnetic"}, "notes_on_the_results": {"notes": ["Part of Gd 5d lies far down, among the s bands, which pull its lower mark down to −10.7 eV, and can pull its centre too, which comes out at −2.97 eV, so neither is given as a value.", "Part of Yb 5d lies far down, among the s bands, which pull its lower mark down to −12.2 eV, and can pull its centre too, which comes out at −4.48 eV, so neither is given as a value.", "Within 1.5 eV of the Fermi level the density of states, per eV and atom and averaged over about 0.1 eV, is highest (4.13) at the lower end of that range. Unaveraged, it is under 0.002, as in a gap or a very light band, from about +0.59 to +1.49 eV.", "These states are calculated without spin–orbit coupling, which would split Gd 4f, Se 4p and Yb 4f.", "The remaining notes are on the crystal's structure and ground state.", "With an open 4f shell on Yb, the crystal may really have a gap: in our tests r²SCAN left none in NaYbS₂, to which HSE06 gave 2.2 eV.", "Spin–orbit coupling takes the ground state's density of states at the Fermi level from 0.36 to 0.49 per eV per atom."]}, "run_times": {"this_property": ["Our DFT code, r²SCAN+rVV10 single point with density of states (20 atoms, 120 k-points, 630-point k-mesh for the density of states, spin-polarised): 25 min on 16 vCPUs (Intel Xeon)."]}}